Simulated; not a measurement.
{"formula": "Sc6InS3", "space_group": "P2_1/m", "property": "surface energy and work function", "of": {"face": "(1 0 -2)", "termination": "S, with Sc at 1.05 Å beneath it as cut"}, "method": {"name": "r²SCAN on a slab", "program": "dft", "known_error": "In our r²SCAN tests on four faces of Fe and Ni, work functions were 0.25 to 1.0 eV too low, and Fe's mean surface energy matched measurement; other magnets' are untested."}, "notes": ["The slab was started in the crystal's magnetic order, and no other was tried at the face.", "The surface stress is rough: in our test on one face of a metal, it went from 0.8 to 1.9 N/m with the mesh and the thickness.", "The cut parts a slightly buckled plane of atoms, and a face that ends in the whole plane can have very different values.", "The cut breaks 20.9 Sc–Sc (3.49 to 3.66 Å), 13.1 Sc–S (2.49 to 2.61 Å) and 2.6 Sc–In (3.03 Å) bonds per nm², for the two new faces together.", "The slab is bare and stoichiometric. A learned potential (PET-OMat) chose its cut and starting positions, from which r²SCAN relaxed it. A reconstruction may have been missed, and no other thickness was tried."], "caution": "The crystal's structure or ground state is in some doubt; see the notes after the results.", "structure": {"cell": {"a": 10.609, "b": 3.551, "c": 11.287, "beta": 103.66}, "sites": [["Sc", "2e", 0.0284, 0.25, 0.1386], ["Sc", "2e", 0.1997, 0.25, 0.7455], ["Sc", "2e", 0.3153, 0.25, 0.2751], ["Sc", "2e", 0.4169, 0.25, 0.594], ["Sc", "2e", 0.6845, 0.25, 0.9668], ["Sc", "2e", 0.8733, 0.25, 0.5413], ["In", "2e", 0.551, 0.25, 0.1765], ["S", "2e", 0.1378, 0.25, 0.9531], ["S", "2e", 0.6458, 0.25, 0.5657], ["S", "2e", 0.9673, 0.25, 0.3497]], "relaxed_in": "r²SCAN", "starting_structure": "a calculated one from the Alexandria database", "slab": {"atoms": 80, "thickness_A": 10.8, "surface_cell": {"a": 3.55, "b": 43.1, "gamma": 90.0}}}, "values": {"surface_energy_J_per_m2": 0.97, "work_function_eV": 3.77, "tensile_surface_stress_averaged_over_directions_N_per_m": 1.3, "outer_atoms_move_out_from_slab_middle_A": {"S": 0.19}}, "ground_state": {"method": "r²SCAN", "program": "dft", "energy_above_hull_meV_per_atom": 94, "magnetic_order": "antiferromagnetic", "kind_of_order_is_decided_in_this_method": false}, "notes_on_the_results": {"notes": ["Another cut of this face gives 0.98 J/m².", "The remaining notes are on the crystal's structure and ground state.", "The magnetic order is undecided, since the lowest states are too close to rank with confidence. DFT often gives a metal weak moments that the real one lacks, so this one's may not be real."]}, "run_times": {"this_property": ["The learned potential PET-OMat, first guess at the structure, which DFT may not use (40 atoms): 9 s on 4 vCPUs (Intel Xeon).", "The learned potential PET-OMat, screening and relaxations of candidate slabs, 5 runs: from 2.0 min (at most 96 atoms, 1 face) to 3.6 min (at most 144 atoms, 4 faces) on 16 vCPUs, summing to 14 min.", "r²SCAN relaxation in a fixed cell, 5 runs (spin-polarised, cell with vacuum): from 3.6 min (40 atoms, 22 k-points, 5 steps) to 17 min (80 atoms, 22 k-points, 7 steps) on 16 vCPUs, summing to 38 min.", "r²SCAN single point, 8 runs (spin-polarised): from 3.9 min (40 atoms, 336 k-points) to 14 min (80 atoms, 32 k-points, cell with vacuum) on 16 vCPUs, summing to 57 min.", "Together these used 29 vCPU-hours.", "These runs were for 5 cuts of its faces together."]}}